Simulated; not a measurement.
{"formula": "Cd4As2Br3", "space_group": "Pa-3", "property": "a calculation that gave no result", "of": "relaxed structure and ground state", "method": {"name": "r²SCAN", "program": "ABINIT 10.8.3", "in_general": "The crystal is relaxed with density functional theory in ABINIT, a plane-wave PAW code, using r²SCAN, a meta-GGA functional, with spin. DFT starts from a learned potential's guess (PET-MAD or PET-OMat) where that lies near the starting structure, and from the starting structure too where the guess goes far. A few collinear magnetic orders are tried wherever a moment survives, and the relaxation keeps the starting symmetry unless such an order lowers it. All this is at 0 K, for perfectly ordered crystals, without zero-point energy, spin–orbit coupling, a Hubbard U or long-range dispersion forces. ABINIT's PAW files are the JTH set, which was made with PBE."}, "notes": ["Its times may leave out other runs that it had begun."], "structure": {"relaxed_in": null, "starting_structure": "a measured one from the Crystallography Open Database", "before_relaxation": {"space_group": "Pa-3", "cell": {"a": 12.625}, "sites": [["Cd", "8c", 0.2197, 0.2197, 0.2197], ["Cd", "24d", 0.0124, 0.7491, 0.4737], ["As", "8c", 0.1024, 0.1024, 0.1024], ["As", "8c", 0.4452, 0.4452, 0.4452], ["Br", "24d", 0.0683, 0.738, 0.6875]]}}, "notes_on_the_results": {"notes": ["The electrons did not reach self-consistency."]}, "run_times": {"this_calculation": ["The learned potential PET-MAD, first guess at the structure, which DFT may not use (72 atoms): 17 s on 4 vCPUs (AMD EPYC).", "ABINIT, r²SCAN single point, with its SCF unconverged, 2 runs (72 atoms, 4 k-points, spin-polarised, light settings): 96 min to 1.7 h each on 32 vCPUs (Intel Xeon).", "ABINIT, check of an input that wasn't run, unfinished: 4 s on 16 vCPUs (AMD EPYC).", "Together these used 105 vCPU-hours."]}}